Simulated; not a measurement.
{"formula": "SrGeN2", "space_group": "I-42d", "property": "Raman spectrum", "method": {"name": "harmonic modes at Γ, from force constants, Born charges and Raman tensors by perturbation theory in r²SCAN, with Placzek's formula for a powder's areas at 532 nm and 300 K, off resonance", "program": "The DFT code, with our own scripts for the modes, their symmetries and their areas", "known_error": "In our tests on 40 insulators, half of 110 measured Raman lines were met within 1.4%, and nine in ten within 7%; the line of largest area was the one that is measured strongest in 8 of 10 crystals (whose spectra we took from memory), and no efficiency was set against a measured one."}, "notes": ["Strongest means of largest area. Widths aren't calculated, and a narrow line may stand taller.", "Only a few kinds of bond are examined in naming a mode's motion, so it may also stretch others.", "Stability away from Γ wasn't calculated.", "The remaining notes are on the crystal's structure and ground state.", "The gap in r²SCAN is typically 20 to 30% too narrow, by our tests."], "values": {"lines_allowed_by_symmetry": 13, "strongest_line_cm-1": 489, "strongest_line_percent_of_area": 58, "strongest_line_efficiency_1e-9_per_cm_per_sr": 300, "total_efficiency_1e-9_per_cm_per_sr": 510, "lines": [{"frequency_cm-1": 128, "symmetry": "B2", "area_percent_of_strongest": 5, "kinetic_energy_and_motion": "Sr 53%, Ge 30%, N 17%"}, {"frequency_cm-1": 131, "symmetry": "B1", "area_percent_of_strongest": 2, "kinetic_energy_and_motion": "Sr 100%"}, {"frequency_cm-1": 168, "symmetry": "E", "area_percent_of_strongest": 4, "kinetic_energy_and_motion": "Sr 82%"}, {"frequency_cm-1": 176, "symmetry": "E", "area_percent_of_strongest": 6, "kinetic_energy_and_motion": "Sr 65%, Ge 27%"}, {"frequency_cm-1": 241, "symmetry": "E", "area_percent_of_strongest": 18, "kinetic_energy_and_motion": "N 88%"}, {"frequency_cm-1": 299, "symmetry": "E", "area_percent_of_strongest": 9, "kinetic_energy_and_motion": "Ge 92%"}, {"frequency_cm-1": 306, "symmetry": "B1", "area_percent_of_strongest": 6, "kinetic_energy_and_motion": "Ge 98%"}, {"frequency_cm-1": 343, "symmetry": "B2", "area_percent_of_strongest": 7, "kinetic_energy_and_motion": "N 74%, Ge 26%"}, {"frequency_cm-1": 489, "symmetry": "A1", "area_percent_of_strongest": 100, "kinetic_energy_and_motion": "N 100%"}, {"frequency_cm-1": 522, "symmetry": "E", "area_percent_of_strongest": "<1", "kinetic_energy_and_motion": "N 77%, Ge 23%; stretches Ge–N"}, {"frequency_cm-1": 583, "symmetry": "B1", "area_percent_of_strongest": 3, "kinetic_energy_and_motion": "N 98%"}, {"frequency_cm-1": 689, "symmetry": "B2", "area_percent_of_strongest": 10, "kinetic_energy_and_motion": "N 94%; stretches Ge–N"}, {"frequency_cm-1": 740, "symmetry": "E", "area_percent_of_strongest": 2, "kinetic_energy_and_motion": "N 94%; stretches Ge–N"}], "optical_modes_by_where_symmetry_allows_them": {"Raman": "A1 + 3B1", "Raman and infrared": "3B2 + 6E", "neither Raman nor infrared": "2A2"}, "mean_electronic_permittivity": 5.27}, "structure": {"cell": {"a": 5.646, "c": 7.19}, "sites": [["Sr", "4a", 0, 0, 0], ["Ge", "4b", 0, 0, 0.5], ["N", "8d", 0.3499, 0.25, 0.125]], "relaxed_in": "r²SCAN", "starting_structure": "a calculated one from the Open Quantum Materials Database"}, "ground_state": {"method": "r²SCAN", "program": "dft", "energy_above_hull_meV_per_atom": 23, "magnetic_order": "none"}, "notes_on_the_results": {"notes": ["In the vibration at 489 cm⁻¹, with the largest move of an atom taken as 0.1 Å, the first-order changes of length include +0.05 Å for Ge–N (1.88 Å long) and −0.08 Å for Sr–N (2.59 Å long).", "Polar modes are given at their transverse frequencies, with only the Raman area that is scattered within about 15 cm⁻¹ of those. Their longitudinal and oblique waves scatter at other frequencies, up to 805 cm⁻¹, and are left out of the lines, the total and the shares.", "The remaining notes are on the crystal's structure and ground state.", "The crystal lies 23 meV per atom above another structure of this formula, one from Alexandria in space group C2/c."]}, "run_times": {"this_property": ["r²SCAN DFPT Γ-point phonons, permittivity and Born charges with their ground state (8 atoms, 72 k-points, further k-points of its own for the field's response): 46 s on 4 vCPUs (Intel Xeon).", "r²SCAN DFPT Raman tensors and χ⁽²⁾ with their ground state (8 atoms, 3×3×3 k-mesh, 5×5×5 k-mesh for the density and further k-points of its own for the field's response): 26 s on 16 vCPUs (Intel Xeon).", "Together these used 10 vCPU-minutes."]}}